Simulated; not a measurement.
{"formula": "SiC", "space_group": "P6_3mc", "property": "point defect", "of": {"defect": "Er on C's site", "site": ["C", "2a", 0, 0, 0.1874]}, "method": {"name": "DD-RSH-CAM supercell at one k-point, with the atoms relaxed from where r²SCAN left them after a search in PBEsol, and corrected for its size, with r²SCAN's changes of energy in a larger supercell of 184 atoms, with the 4f electrons of Er held in the core, as many as Er³⁺ has", "program": "VASP 6.6.1, with our DFT code for the band gap and the permittivities, and pydefect 0.10.1 for the correction", "known_error": "This sort of defect wasn't checked systematically, but donors' levels deeper than 0.1 eV were 0.4 eV from measured ones on average, and anion vacancies' 0.2 eV; any level at which the 4f shell of Er gains or loses an electron is missing, and so is any charge that needs one; those tests had no larger supercell and no relaxation in the hybrid. This method failed a later check on impurities of many sorts, though it would have passed without the cases in Ge. It missed 6 of 24 measured levels, and we allowed at most a fifth. With each missed one put at a band edge, it was off by 19% of the gap on average, and a guess of mid-gap by 28%. That leaves out 82 more, which it hadn't settled or hadn't been run for. Of the 17 in hosts other than Ge it missed 3, and was off by 14%, against that guess's 25%."}, "notes": ["VASP then relaxed the perfect cell and five of the defect's structures in DD-RSH-CAM, on the same lattice. The perfect cell's atoms hardly moved. The valence-band top is the perfect cell's highest level, moved by r²SCAN's step from its k-point to the true top, and the gap of 3.4 eV is DD-RSH-CAM's by our DFT code. DD-RSH-CAM's share of exact exchange falls from 100% at short range to 15% at long range, which is the inverse of the crystal's electronic permittivity, and is half way between at 0.3 Å.", "An element's sites are numbered in the order in which the structure lists them.", "The remaining notes are on the crystal's structure and ground state.", "A crystal with this formula and space group has been made, but this one began from another, predicted structure, and needn't have the same arrangement of atoms.", "The gap in r²SCAN is typically 20 to 30% too narrow, by our tests."], "caution": "Some of these results are doubtful; see the notes after them.", "values": {"stable_charges": null, "transition_levels": null}, "structure": {"cell": {"a": 3.078, "c": 10.076}, "sites": [["Si", "2a", 0, 0, 0], ["Si", "2b", "1/3", "2/3", 0.2501], ["C", "2a", 0, 0, 0.1874], ["C", "2b", "1/3", "2/3", 0.4381]], "relaxed_in": "r²SCAN", "starting_structure": "a calculated one from the Alexandria database"}, "ground_state": {"method": "r²SCAN", "program": "our DFT code", "energy_above_hull_meV_per_atom": 0, "magnetic_order": "none"}, "notes_on_the_results": {"notes": ["Charges from +3 to −1 were calculated, in a supercell of 96 atoms whose images lie 10.1 Å apart. There, at one mean-value k-point, away from Γ, VASP relaxed 43 defect structures with PBEsol, and then, with r²SCAN, the best at each charge that the defect held. A relaxation stops, often at its first step in the second functional, once it is predicted to gain under 4 meV more in the first or 8 meV in the second, and that gain is counted. One that runs out of steps may have up to 50 meV left. The size correction (after Kumagai and Oba) uses a static permittivity of 9.8 to 10.4 by axis. Each of two sites of C had its own search through the charges. The numbers here are for the site C1, on which the defect costs least in r²SCAN, to within 0.05 eV, at a charge of +1.", "With r²SCAN, VASP also relaxed the states that are stable or nearly so in a larger supercell, of 184 atoms whose images lie 13.0 Å apart, and corrected them likewise. That changed their energies by −0.07 eV at +3, −0.06 eV at +2, −0.04 eV at +1, +0.01 eV at 0 and −0.16 eV at −1. DD-RSH-CAM wasn't run in that cell, and its energies at those charges are given the same changes.", "Its levels in DD-RSH-CAM aren't settled, since not every run finished soundly.", "Counting from the valence-band top, the study from r²SCAN's energies, in HSE06's gap of 3.1 eV, has (+3/+2) at 1.26 eV; (+2/+1) at 2.08 eV; (+1/−1) at 2.63 eV. That puts (+3/+2) 1.88 eV, (+2/+1) 1.06 eV and (+1/−1) 0.51 eV below HSE06's conduction-band bottom.", "These further numbers aren't settled. By DD-RSH-CAM's own states, at +3, +1, 0 and −1, (+3/+1) lies 1.67 eV below the conduction-band bottom, and (+1/−1) lies 0.63 eV below the conduction-band bottom.", "This defect has settled charges or levels only in r²SCAN, so no other functional confirms them.", "Across a series of dopants on C's site in this crystal, r²SCAN, HSE06 and DD-RSH-CAM mostly agree on the trend of the levels that all three give as values. Among 26 dopants, 612 pairs of those levels have the same charges and lie at least 5% of the gap apart in some functional, and all three put 551 of these pairs in the same order. That leaves out any level that one of them doesn't settle, on which they may agree less. On whether a dopant can turn positive, negative, both or neither anywhere in the gap, they agree for 20 of the 24 whose stable charges all three give."]}, "run_times": {"this_property": ["Our DFT code, r²SCAN DFPT permittivity and Born charges with their ground state (8 atoms, 192 k-points, further k-points of its own for the field's response): 10 s on 4 vCPUs (AMD EPYC).", "Our DFT code, RPA@r²SCAN dielectric matrix at one q-point with its ground state (8 atoms, 9 k-points, 742 empty bands, 150 eV screening cutoff): 9 s on 4 vCPUs (AMD EPYC).", "Our DFT code, DD-RSH-CAM single point (8 atoms, 192 k-points): 10 s on 16 vCPUs (AMD EPYC).", "Our DFT code, DD-RSH-CAM's screened stand-in single point with band energies (8 atoms, 192 k-points, bands at 2 k-points): 21 s on 16 vCPUs (AMD EPYC).", "Our DFT code, r²SCAN single point (8 atoms, 192 k-points): 10 s on 4 vCPUs (Intel Xeon).", "Our DFT code, HSE06 single point with band energies (8 atoms, 192 k-points, bands at 2 k-points): 10 s on 16 vCPUs (Intel Xeon).", "Our DFT code, r²SCAN single point with band energies (8 atoms, 300 k-points, bands at 4 k-points): 7 s on 4 vCPUs (Intel Xeon).", "Our DFT code, r²SCAN DFPT Γ-point phonons, permittivity and Born charges with their ground state (8 atoms, 192 k-points, further k-points of its own for the field's response): 13 s on 16 vCPUs (Intel Xeon).", "pydefect, finite-size charge corrections, 57 runs: 2 to 3 s each on 4 vCPUs, summing to 1.9 min.", "Its runs, timed or not, include those on the perfect crystal, and the semilocal search for the defect's structures."]}}